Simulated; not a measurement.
{"formula": "ErMo(CN)8·4H2O", "space_group": "P4/nmm", "property": "refractive index and optical absorption", "method": {"name": "r²SCAN+rVV10 by independent particles, moved to HSE06's gap, without excitons, local fields, phonons or spin–orbit coupling", "program": "our DFT code", "known_error": "We have no test on magnets or with 4f electrons held in the core, and in our tests on 54 other crystals with direct gaps over 1.2 eV, it missed the refractive index measured below the gap by 3% on average."}, "notes": ["The onsets share the error of HSE06's gap. In our one test on a magnet of a 4d or 5d metal HSE06's gap was about 2 eV wider than the measured one, and in 44 magnetic insulators of 3d metals it missed by 0.7 eV on average.", "The remaining notes are on the crystal's structure and ground state.", "Er is calculated as trivalent, with its 4f electrons held in the core, so their moment and levels are left out. Its PAW file is pslibrary's, regenerated with an added f projector that was set by agreement with VASP.", "Without a U, the gap in r²SCAN+rVV10 of a compound with moments on an open d shell can be several times too narrow.", "r²SCAN+rVV10 can choose the wrong magnetic order, or give one to a crystal that really has none."], "caution": "Some of these results are doubtful; see the notes after them.", "values": {"refractive_index_at_long_wavelengths": 1.69, "electronic_permittivity": 2.85, "refractive_index_at_589_nm": 1.75, "refractive_index_at_589_nm_by_polarisation": {"across c": 1.77, "along c": 1.73}, "birefringence_at_long_wavelengths": 0.008, "birefringence_at_589_nm": 0.041, "abbe_number": null, "onset_of_direct_absorption_at_1_per_μm_eV": 2.4, "onset_above_band_gap_eV": 0.06, "onset_of_direct_absorption_at_10_per_μm_eV": 2.4, "direct_absorption_at_589_nm_per_μm": 0, "efficiency_of_an_ideal_solar_cell_0.5_μm_thick_by_direct_absorption_percent": 2.9}, "structure": {"origin_choice": 2, "cell": {"a": 10.398, "c": 7.657}, "sites": [["Er", "2c", 0.25, 0.25, 0.2926], ["Mo", "2a", 0.75, 0.25, 0], ["C", "8i", 0.25, 0.5526, 0.0802], ["C", "8i", 0.25, 0.6295, 0.7723], ["O", "8j", 0.1147, 0.1147, 0.4508], ["N", "8i", 0.25, 0.0524, 0.1298], ["N", "8i", 0.25, 0.5661, 0.6482], ["H", "16k", 0.0432, 0.1501, 0.5186]], "relaxed_in": "r²SCAN+rVV10", "starting_structure": "a measured one from the Crystallography Open Database"}, "ground_state": {"method": "r²SCAN+rVV10", "program": "our DFT code", "energy_above_hull_meV_per_atom": 380, "magnetic_order_without_4f_moments": "antiferromagnetic"}, "notes_on_the_results": {"notes": ["Every transition is moved up by 1.01 eV, which makes the least direct gap 2.40 eV, as in HSE06. The band gap in HSE06 is 2.35 eV, and without phonons nothing is absorbed between the two.", "The transition across r²SCAN+rVV10's least direct gap, at X, is weak: its Kane energy 2|p|²/m is 0.13 eV, as a mean over polarisations (0.20 across c and 0.00 along c). No transition at that point up to 3.0 eV higher has a mean Kane energy of 1 eV. But absorption is strong just above that gap, so the transition across the least direct gap doesn't describe the edge.", "Some polarisation reaches 1 per μm at 2.40 eV, but from 2.48 to 3.37 eV none does, and only at 3.43 eV do they all. By axis, it is first reached at 2.40 eV across c and 3.38 eV along c. In between, the strongest absorption falls back to 0.00 per μm, at 2.62 eV.", "Up to 9 eV, the mean ε₂, smoothed by 0.1 eV, has peaks of 0.71 at 4.1 eV, 0.81 at 4.7 eV and 3.3 at 7.3 eV.", "The mean index doesn't rise from 656 nm to 486, where it is 1.73 and 1.64, so it has no Abbe number.", "Sunlight (AM1.5G) offers 8.2 mA/cm² above the band gap of 2.35 eV, of which a film 500 nm thick on a mirror, with no reflection at its front, absorbs 1.6 by direct transitions. With only the radiative loss of a perfect absorber with that gap, a film's efficiency would be 2.9%.", "In a magnet one shift for all transitions is crude, and those within an ion's own shell, which colour many such crystals, are missing. Local fields would lower the index and the absorption most for light polarised perpendicular to its layers. In our tests on four layered semiconductors, that index less the one within the layers was 0.2 to 0.6 too high, so a large birefringence may be half the real one, and a small one many times too small or of the wrong sign. The 4f electrons of Er are held in the core, so every transition from or to them is missing, and the real crystal can absorb light below these onsets.", "A weaker band lies below the main absorption, and the onset at 1 per μm may be either's."]}, "run_times": {"this_property": ["Our DFT code, HSE06 single point with band energies (60 atoms, 8 k-points, bands at 2 k-points, spin-polarised): 6.3 min on 32 vCPUs (AMD EPYC).", "Our DFT code, r²SCAN+rVV10 single point with independent-particle optics (60 atoms, 54 k-points, 326 bands, k·p interpolation between the k-points, spin-polarised): 3.6 min on 16 vCPUs (AMD EPYC).", "Our DFT code, r²SCAN+rVV10 single point with independent-particle optics (60 atoms, 54 k-points, 1 k-point for the optics, 96 empty bands, spin-polarised): 2.0 min on 16 vCPUs (AMD EPYC).", "Together these used 4.9 vCPU-hours."]}}